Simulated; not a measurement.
{"material": "amorphous SiO₂/largely crystalline HfO₂ with an oxide layer of 50% Ce and 50% Zr", "family": "dipole layers between amorphous silica and largely crystalline hafnia", "design": {"dopant": "Ce", "codopant": "Zr", "share": 50}, "added_cations_1e14_per_cm2": {"Ce": 3.63, "Zr": 3.63}, "method": "Learned potentials made this structure. NEP89 quenched the two films, and PET-MAD relaxed them, and then, with every mass set to 25 u, melted the middle of the stack at 5000 K, held it at 3200 K for 4.5 ps, cooled it to 1400 K in 9 ps and then to 100 K, and relaxed it. r²SCAN at 500 eV (PAW, Γ point, dipole correction) then relaxed it for up to 12 steps, towards 0.12 eV/Å. Atoms tagged 0 stayed where the potentials put them, and those tagged 2 moved as one body. The undoped stacks' and crystalline oxides' values were calculated beforehand in the DFT code, with the same PAW files. A threshold shift is the vacuum step of a blank, which is the same stack with a layer of HfO₂, less this stack's.", "check_against_measurements": "This method missed its check: for six elements, differences between mean shifts were 0.32 V off, where 0.25 was allowed and predicting no change gives 0.44. That supports a large change's direction, and not its size. The other quantities are unchecked. No measured shift was compared for Ce. No measured shift was compared for Zr.", "limits": "There is no silicon channel, gate metal or fixed charge, and the layer was put at the interface by hand. The potentials have no explicit long-range electrostatics. PET-MAD's energies favour large dipoles more than r²SCAN's do, so it probably exaggerates differences between layers. The slab's free faces can set its gap. The melt's height is fixed by an assumed volume for each oxide, which the added thickness mostly repeats.", "note": "This is one small glass. Its step scatters from glass to glass by 0.6 to 1.2 V, depending on the layer, so only the mean of many is a prediction. A state's shares are as the DFT code divides it among the atoms, and another division would give other shares.", "zero_of_the_shifts": "The blank only adds HfO₂ to HfO₂, which should shift nothing, yet its vacuum step lies 0.26 ± 0.05 V from that of the stack with no layer, for an unknown cause. So the zero of these shifts is unsure by about that much, and those from the blank were mostly more negative than the measured ones.", "threshold_shift_of_all_cells_V": {"mean": -0.404, "standard_error": 0.06, "cells": 124, "mean_from_the_stack_with_no_layer": -0.144}, "r2SCAN": {"vacuum_step_hafnia_less_silica_eV": -0.691, "slab_gap_eV": 1.061, "highest_filled_state_shares": {"Si": 0.0, "O": 0.94, "Hf": 0.05, "Zr": 0.0, "Ce": 0.0}, "lowest_empty_state_shares": {"Si": 0.0, "O": 0.05, "Hf": 0.0, "Zr": 0.0, "Ce": 0.94}, "threshold_shift_V": -0.549, "largest_force_left_eV_per_angstrom": 0.085, "dopants": {"Ce": {"effective_coordination_number": 5.57, "oxygen_bond_angstrom": 2.265, "share_of_its_oxygens_on_Si": 0.28, "share_of_its_oxygens_on_Hf": 0.67}, "Zr": {"effective_coordination_number": 5.1, "oxygen_bond_angstrom": 2.065, "share_of_its_oxygens_on_Si": 0.33, "share_of_its_oxygens_on_Hf": 0.67}}, "Si_O_Si_bridges": 41, "oxygens_on_one_Si": 14, "O_O_bonds": 0}, "structure_from_the_learned_potentials": {"cell_angstrom": [10.5, 10.5, 29.0], "elements": "Si Si O O O O Si Si O Si Si Si O O Si O O O O O Si Si Si O Si Si O O Si Si O Si O O O O O Si Si O O O O O O O O O O O Si O Si O O O Si O O O Si O O O O O O O O Si Si O O O O O Hf Hf Hf O O O Hf O O O O O Hf O Hf O Hf O O O O Hf O O Hf O Hf Hf Hf O O Hf Hf O Hf O O O O O Hf O O O O O Hf Hf Hf O Hf O Hf O O O O O O Hf O O O O O Hf O Hf O Zr O O Ce O Zr Zr O O O Ce O O O O O Ce O Ce Zr O O O", "tags": "111011101000100000101010100111110001000011100110010010100101111001100101112111111212122221212121122212221112112222121112212121122211112222221121111111111111111111111111", "positions_angstrom": [[2.039, 9.598, 12.133], [8.018, 1.157, 8.975], [1.653, 5.594, 9.201], [2.651, 1.291, 7.02], [7.462, 0.792, 14.104], [1.425, 8.195, 12.655], [8.9, 1.486, 13.859], [8.625, 1.405, 5.91], [1.12, 8.719, 15.495], [2.862, 2.906, 6.95], [1.826, 6.92, 8.303], [10.411, 3.842, 5.861], [4.714, 4.519, 14.621], [6.499, 3.457, 7.184], [7.624, 4.631, 7.228], [4.256, 3.054, 6.029], [7.015, 5.874, 6.404], [8.949, 10.359, 5.488], [7.233, 8.4, 12.844], [7.37, 8.236, 5.362], [9.846, 0.292, 11.299], [3.783, 0.12, 7.057], [2.53, 4.377, 9.764], [3.461, 9.398, 6.026], [8.14, 8.141, 11.529], [7.291, 8.768, 8.568], [8.755, 1.414, 7.554], [8.912, 6.708, 11.622], [8.855, 5.204, 12.203], [7.2, 4.053, 9.961], [8.024, 5.273, 13.612], [4.856, 6.066, 10.782], [2.096, 7.242, 5.157], [6.136, 8.044, 7.678], [7.091, 1.838, 5.424], [2.216, 5.363, 13.128], [9.135, 4.276, 6.773], [0.604, 6.722, 5.644], [6.324, 7.329, 6.215], [3.176, 3.6, 8.409], [9.206, 9.345, 11.57], [0.931, 0.09, 11.444], [7.182, 2.442, 9.583], [7.843, 4.937, 8.792], [9.776, 2.42, 5.279], [7.432, 8.108, 10.046], [1.913, 8.223, 9.253], [1.421, 3.504, 6.444], [3.222, 7.095, 7.48], [8.115, 4.127, 11.28], [3.409, 7.758, 6.002], [8.639, 8.682, 7.609], [6.76, 4.158, 17.224], [4.869, 7.239, 5.493], [4.454, 7.483, 9.975], [10.0, 7.893, 5.379], [8.78, 8.806, 5.961], [3.26, 9.496, 11.074], [7.026, 10.352, 8.816], [5.881, 4.945, 10.166], [1.388, 4.093, 12.493], [5.375, 6.32, 12.287], [1.662, 3.592, 10.93], [5.224, 0.85, 6.833], [3.758, 9.966, 8.518], [10.328, 4.652, 12.544], [3.58, 5.103, 10.718], [0.204, 5.249, 5.024], [0.657, 6.54, 7.262], [3.432, 8.774, 9.645], [5.748, 2.313, 6.312], [9.306, 0.818, 9.886], [1.747, 2.981, 13.645], [8.752, 9.302, 20.148], [7.864, 2.532, 23.971], [8.98, 5.93, 20.218], [9.424, 4.232, 19.357], [5.461, 4.483, 19.727], [4.64, 7.735, 19.805], [5.19, 10.106, 15.345], [5.812, 7.57, 15.091], [2.614, 6.036, 23.964], [9.917, 7.569, 19.846], [10.305, 2.535, 23.914], [2.973, 10.339, 16.886], [7.866, 6.03, 23.966], [2.607, 9.536, 23.968], [10.259, 7.787, 21.957], [9.01, 7.784, 23.543], [5.604, 8.07, 18.086], [6.423, 9.532, 22.443], [3.808, 5.776, 19.585], [9.011, 0.781, 23.546], [1.133, 6.383, 20.352], [7.536, 4.278, 22.154], [5.956, 2.54, 20.33], [0.858, 9.363, 20.309], [3.757, 0.783, 23.544], [5.009, 0.782, 21.959], [7.539, 0.779, 22.157], [2.738, 4.398, 15.036], [5.01, 7.781, 21.957], [3.757, 7.784, 23.541], [3.76, 4.284, 23.545], [9.904, 0.464, 19.844], [6.144, 9.483, 20.291], [3.11, 2.435, 15.895], [1.174, 6.036, 22.437], [7.328, 9.277, 18.579], [6.143, 6.237, 20.338], [6.424, 6.03, 22.442], [7.538, 7.783, 22.155], [5.009, 4.282, 21.96], [10.261, 0.783, 21.958], [9.342, 2.391, 19.944], [10.306, 6.036, 23.911], [9.874, 8.336, 16.661], [3.638, 9.728, 19.937], [3.819, 1.936, 18.614], [2.287, 7.787, 22.149], [2.289, 0.786, 22.152], [1.33, 1.224, 19.278], [6.423, 2.529, 22.444], [9.269, 4.861, 15.379], [1.171, 9.536, 22.438], [8.571, 7.768, 18.163], [4.992, 0.773, 19.861], [10.302, 9.536, 23.913], [1.174, 2.535, 22.44], [2.612, 2.536, 23.969], [8.32, 0.594, 18.45], [9.64, 6.968, 15.14], [0.418, 7.065, 17.951], [0.078, 9.9, 17.855], [5.048, 9.532, 23.911], [9.011, 4.28, 23.541], [5.054, 2.532, 23.917], [5.056, 6.036, 23.917], [7.859, 9.532, 23.976], [2.288, 4.285, 22.154], [2.953, 7.872, 18.329], [1.994, 5.943, 18.616], [10.26, 4.281, 21.955], [2.037, 9.859, 18.689], [8.994, 2.922, 14.637], [6.899, 9.374, 14.612], [5.818, 0.29, 18.07], [7.219, 5.181, 16.049], [4.945, 1.497, 16.573], [7.373, 4.362, 18.734], [1.172, 7.037, 14.301], [6.035, 5.836, 14.12], [5.2, 4.193, 17.687], [2.532, 4.611, 17.128], [2.651, 10.37, 13.437], [9.035, 1.638, 16.79], [9.368, 1.458, 12.332], [0.991, 4.093, 19.072], [9.94, 0.584, 14.772], [2.952, 6.68, 15.297], [0.739, 5.078, 15.209], [4.045, 8.288, 16.31], [0.695, 1.945, 16.682], [1.656, 0.7, 15.042], [2.029, 2.749, 17.944], [6.953, 2.611, 16.668], [9.377, 3.971, 17.219], [8.068, 9.412, 16.25]]}, "structure_after_r2SCAN": {"cell_angstrom": [10.5, 10.5, 29.0], "elements": "Si Si O O O O Si Si O Si Si Si O O Si O O O O O Si Si Si O Si Si O O Si Si O Si O O O O O Si Si O O O O O O O O O O O Si O Si O O O Si O O O Si O O O O O O O O Si Si O O O O O Hf Hf Hf O O O Hf O O O O O Hf O Hf O Hf O O O O Hf O O Hf O Hf Hf Hf O O Hf Hf O Hf O O O O O Hf O O O O O Hf Hf Hf O Hf O Hf O O O O O O Hf O O O O O Hf O Hf O Zr O O Ce O Zr Zr O O O Ce O O O O O Ce O Ce Zr O O O", "tags": "111011101000100000101010100111110001000011100110010010100101111001100101112111111212122221212121122212221112112222121112212121122211112222221121111111111111111111111111", "positions_angstrom": [[2.066, 9.59, 12.076], [8.025, 1.143, 8.968], [1.658, 5.599, 9.198], [2.651, 1.291, 7.02], [7.396, 0.86, 13.868], [1.436, 8.189, 12.55], [8.853, 1.536, 13.728], [8.625, 1.405, 5.91], [1.036, 8.79, 15.349], [2.862, 2.906, 6.95], [1.826, 6.92, 8.303], [10.411, 3.842, 5.861], [4.672, 4.57, 14.56], [6.499, 3.457, 7.184], [7.624, 4.631, 7.228], [4.256, 3.054, 6.029], [7.015, 5.874, 6.404], [8.949, 10.359, 5.488], [7.193, 8.393, 12.789], [7.37, 8.236, 5.362], [9.883, 0.283, 11.25], [3.783, 0.12, 7.057], [2.516, 4.368, 9.752], [3.461, 9.398, 6.026], [8.146, 8.161, 11.51], [7.291, 8.768, 8.568], [8.755, 1.414, 7.554], [8.922, 6.73, 11.573], [8.81, 5.234, 12.154], [7.183, 4.035, 9.938], [7.953, 5.32, 13.538], [4.84, 6.038, 10.736], [2.096, 7.242, 5.157], [6.136, 8.044, 7.678], [7.091, 1.838, 5.424], [2.161, 5.38, 13.057], [9.135, 4.276, 6.773], [0.604, 6.722, 5.644], [6.324, 7.329, 6.215], [3.176, 3.6, 8.409], [9.215, 9.363, 11.6], [0.97, 0.077, 11.363], [7.194, 2.425, 9.572], [7.843, 4.937, 8.792], [9.776, 2.42, 5.279], [7.436, 8.119, 10.037], [1.912, 8.228, 9.248], [1.421, 3.504, 6.444], [3.222, 7.095, 7.48], [8.092, 4.131, 11.253], [3.409, 7.758, 6.002], [8.639, 8.682, 7.609], [6.693, 4.22, 17.089], [4.869, 7.239, 5.493], [4.443, 7.447, 9.923], [10.0, 7.893, 5.379], [8.78, 8.806, 5.961], [3.317, 9.478, 11.057], [7.026, 10.352, 8.816], [5.846, 4.902, 10.117], [1.327, 4.111, 12.436], [5.366, 6.323, 12.227], [1.604, 3.594, 10.886], [5.224, 0.85, 6.833], [3.758, 9.966, 8.518], [10.276, 4.68, 12.52], [3.566, 5.07, 10.721], [0.204, 5.249, 5.024], [0.657, 6.54, 7.262], [3.444, 8.758, 9.622], [5.748, 2.313, 6.312], [9.329, 0.768, 9.835], [1.677, 2.997, 13.581], [8.584, 9.387, 19.973], [7.677, 2.61, 23.802], [8.811, 6.03, 20.052], [9.296, 4.31, 19.267], [5.31, 4.552, 19.56], [4.491, 7.81, 19.641], [5.077, 10.26, 15.208], [5.686, 7.693, 14.986], [2.427, 6.115, 23.795], [9.752, 7.652, 19.683], [10.119, 2.613, 23.744], [2.823, 10.442, 16.742], [7.679, 6.109, 23.796], [2.421, 9.614, 23.799], [10.073, 7.866, 21.788], [8.824, 7.862, 23.374], [5.448, 8.177, 17.91], [6.237, 9.61, 22.274], [3.665, 5.851, 19.372], [8.825, 0.859, 23.376], [0.973, 6.461, 20.176], [7.35, 4.357, 21.985], [5.797, 2.613, 20.165], [0.678, 9.43, 20.117], [3.571, 0.861, 23.374], [4.823, 0.86, 21.79], [7.352, 0.858, 21.988], [2.69, 4.464, 14.955], [4.824, 7.859, 21.787], [3.571, 7.863, 23.371], [3.573, 4.362, 23.376], [9.743, 0.55, 19.702], [5.976, 9.555, 20.116], [3.01, 2.507, 15.781], [0.988, 6.115, 22.268], [7.182, 9.366, 18.412], [5.974, 6.319, 20.152], [6.237, 6.109, 22.273], [7.351, 7.861, 21.986], [4.823, 4.36, 21.791], [10.074, 0.861, 21.788], [9.209, 2.469, 19.819], [10.12, 6.114, 23.741], [9.745, 8.449, 16.484], [3.467, 9.824, 19.753], [3.694, 2.043, 18.48], [2.101, 7.866, 21.98], [2.102, 0.864, 21.983], [1.171, 1.295, 19.112], [6.236, 2.607, 22.274], [9.214, 4.908, 15.271], [0.985, 9.615, 22.269], [8.433, 7.873, 17.963], [4.837, 0.846, 19.706], [10.115, 9.615, 23.744], [0.988, 2.614, 22.271], [2.426, 2.614, 23.8], [8.158, 0.704, 18.31], [9.56, 7.03, 15.008], [0.3, 7.217, 17.785], [-0.083, 10.059, 17.624], [4.862, 9.61, 23.742], [8.824, 4.359, 23.372], [4.868, 2.61, 23.748], [4.87, 6.114, 23.747], [7.672, 9.61, 23.807], [2.102, 4.363, 21.985], [2.82, 7.963, 18.15], [1.836, 6.037, 18.45], [10.074, 4.36, 21.786], [1.863, 9.897, 18.526], [8.94, 2.966, 14.513], [6.773, 9.494, 14.464], [5.682, 0.385, 17.901], [7.154, 5.284, 15.953], [4.863, 1.661, 16.445], [7.257, 4.407, 18.614], [1.092, 7.081, 14.203], [5.983, 5.915, 14.083], [5.115, 4.209, 17.502], [2.431, 4.671, 17.014], [2.639, 10.364, 13.399], [8.947, 1.679, 16.659], [9.454, 1.499, 12.248], [0.844, 4.182, 18.915], [9.833, 0.606, 14.684], [2.872, 6.756, 15.209], [0.673, 5.138, 15.126], [3.92, 8.422, 16.163], [0.599, 2.043, 16.509], [1.56, 0.776, 14.922], [1.899, 2.817, 17.826], [6.889, 2.692, 16.484], [9.256, 3.995, 17.095], [7.934, 9.557, 16.092]]}, "run_times": ["melt and quench of 2 cells with the learned potential PET-MAD, 64 runs (168 atoms): 3,961 to 6,236 s each on 4 vCPUs (AMD EPYC, Intel Xeon).", "r²SCAN relaxation, 126 runs (168 atoms): 419 to 7,261 s each on 16 vCPUs (AMD EPYC, Intel Xeon).", "HSE06 single point, 4 runs (168 atoms): 572 to 2,660 s each on 16 vCPUs (AMD EPYC, Intel Xeon).", "r²SCAN relaxation, with no result as it passed its time limit: 21,604 s on 16 vCPUs (AMD EPYC)."]}